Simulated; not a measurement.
{"formula": "SrTe", "space_group": "Fm-3m", "property": "the bulk modulus, at the volume where the RPA's energy is least", "method": {"name": "the RPA on the bulk modulus, starting from the crystal as relaxed in r²SCAN+rVV10", "program": "VASP 6.6.1; our DFT code", "by_quantity": ["bulk modulus: RPA"], "in_general": "Exact exchange plus correlation in the random-phase approximation (RPA), on r²SCAN's orbitals, at five volumes, without vibrations. The ground state's own method gives the curve's shape. Against measurements listed by Goldzak et al. (2022) and Levämäki et al. (2014), it missed on average by 2% for seven simple insulators, 4% for ten nonmagnetic transition metals and 7% for five soft metals. r²SCAN missed by 3, 8 and 6%. VASP gives the exchange and correlation energies, or our DFT code for a soft metal, and in a check the other repeats them. Our own scripts choose the cells, combine and extrapolate the runs, and fit the curve.", "caveats": ["The error is judged from the energies' scatter and their changes with the settings, and from the error of the volume, on which a modulus depends steeply. It leaves out the RPA's own error."]}, "notes": ["VASP calculated the energy by the RPA, with exact exchange, on r²SCAN's orbitals, at 30.31, 33.50, 37.03, 40.92 and 45.22 Å³ per atom.", "The error is judged from the energies' scatter and their changes with the settings, and from the error of the volume, on which a modulus depends steeply. It leaves out the RPA's own error. The calculations went as far as 64 k-points."], "structure": {"cell": {"a": 6.666}, "sites": [["Sr", "4a", 0, 0, 0], ["Te", "4b", 0.5, 0.5, 0.5]], "relaxed_in": "r²SCAN+rVV10", "starting_structure": "a calculated one from the Materials Project"}, "values": {"bulk_modulus_by_the_RPA_in_GPa": 37}, "notes_on_the_results": {"notes": ["Bulk modulus by the RPA: 37 ± 2 GPa, at zero pressure and without vibrations. That is at 36.88 Å³ per atom, where its energy is least.", "From the same cells r²SCAN+rVV10 gives 37 GPa, at its own 37.03 Å³ per atom.", "At those volumes the RPA's energy lies 189, 44, 0, 45 and 152 meV per atom above the lowest of them, and r²SCAN+rVV10's figures are 196, 46, 0, 39 and 146.", "r²SCAN+rVV10's curve is scaled and tilted to fit the RPA's energies, which scatter about it by 1.2 meV per atom. The symmetry is kept, so nothing here tests whether the crystal is stable."], "on_the_method": {"uncertainty_of_the_calculation": {"bulk modulus": "1.7 GPa"}}}, "run_times": {"this_calculation": ["Our DFT code, r²SCAN+rVV10 relaxation in a fixed cell, 5 runs (2 atoms, 8×8×8 k-mesh, 1 step): 3 to 6 s each on 4 vCPUs (AMD EPYC), summing to 23 s."]}}